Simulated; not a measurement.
{"formula": "Ba3Lu4O9", "space_group": "R32", "property": "point defect", "of": {"defect": "Mg on Lu's site", "site": ["Lu", "6c", 0, 0, 0.2819]}, "method": {"name": "r²SCAN supercell at one k-point, searched from several starting structures in PBEsol, corrected for its size, and set against HSE06's band edges", "program": "VASP 6.6.1, with our DFT code for the band edges and the permittivity, and pydefect 0.10.1 for the correction", "known_error": "Twenty-four acceptors' levels were 0.26 eV from measured ones on average, and mostly too deep; formation energies were 0.5 eV off for Schottky and Frenkel pairs, nearly all in halides, and a like calculation of neutral oxygen vacancies was 0.8 eV off."}, "notes": ["Only the nearest neighbours are listed, so longer bonds may be left out.", "The remaining notes are on the crystal's structure and ground state.", "The gap in r²SCAN is typically 20 to 30% too narrow, by our tests."], "caution": "Some of these results are doubtful; see the notes after them.", "structure": {"cell": {"a": 5.999, "c": 24.889}, "sites": [["Ba", "3a", 0, 0, 0], ["Ba", "6c", 0, 0, 0.4183], ["Lu", "6c", 0, 0, 0.157], ["Lu", "6c", 0, 0, 0.2819], ["O", "9d", 0.5498, 0, 0], ["O", "18f", 0.0121, 0.4611, 0.4436]], "relaxed_in": "r²SCAN", "starting_structure": "a calculated one from the Open Quantum Materials Database"}, "values": {"stable_charges": null, "transition_levels": null, "formation_energy_with_fermi_level_at_valence_band_top_eV": null, "formation_energy_with_fermi_level_in_mid_gap_eV": null}, "ground_state": {"method": "r²SCAN", "program": "our DFT code", "energy_above_hull_meV_per_atom": 8, "magnetic_order": "none"}, "notes_on_the_results": {"notes": ["Charges from +1 to −1 were calculated, in a supercell of 64 atoms whose images lie 10.8 Å apart. There, at one mean-value k-point, away from Γ, VASP relaxed seven defect structures with PBEsol, and then, with r²SCAN, the best at each charge that the defect held. A relaxation stops, often at its first step in the second functional, once it is predicted to gain under 4 meV more in the first or 8 meV in the second, and that gain is counted. One that runs out of steps may have up to 50 meV left. The size correction (after Kumagai and Oba) uses a static permittivity of 21 to 58 by axis. Of two sites it is on the one that is lowest at a charge of −1, by 0.65 eV in PBEsol. Its other charges were started only there, and on another site its levels may differ.", "The band edges are HSE06's, by our DFT code, 4.7 eV apart. Aligned by the mean electrostatic potential, HSE06's valence-band top lies 0.97 eV below r²SCAN's, and its conduction-band bottom 0.16 eV above r²SCAN's, whose gap is 3.57 eV with the supercell's settings. Unless it is said below, a deep level stays put while those edges move, so its depth changes by that edge's shift.", "The defect's levels aren't settled, since at a charge of +1 the whole cell rearranged. Started from the same rearrangement, the perfect supercell falls by 0.52 eV in PBEsol, so at the search's rough settings the crystal itself isn't stable.", "The study goes on without counting those runs of the defect, so none of the numbers below is settled. That leaves no calculated state at a charge of +1, though one there may be stable. It may lie far lower, so any formation energy below may be far too high, and any charge beyond those that were calculated is a guess. r²SCAN also puts Lu's 4f levels so high that they would take a hole that belongs elsewhere. As the Fermi level rises through the gap, the defect's charge goes from 0 to −1. (0/−1) lies 0.62 eV above the valence-band top and 4.08 eV below the conduction-band bottom: its hole traps itself on a pair of O that were 2.84 Å apart. That comes from the closed shell's own orbital, counted from the band edge, which avoids the self-interaction that spreads such a carrier. This level moves with that edge, so HSE06's shift is no part of its depth.", "At a charge of −1, it has 6 O at 2.10 to 2.19 Å, where Lu had 6 O at 2.17 to 2.24 Å. At a charge of 0 the defect has the trapped hole. It is shared by two O, which close from 2.84 to 2.49 Å and hold 45% and 30% of its orbital.", "Formation energy, not settled: −0.35 eV with the Fermi level in mid-gap (1.38 eV at the valence-band top and −2.70 eV at the conduction-band bottom), under the conditions of growth that favour the defect most, with chemical potentials, counted from the elements at 0 K, of −4.85 eV for Mg and −8.12 eV for Lu, in equilibrium with O₂ gas at 1000 K and 1 bar, solid BaO from the Materials Project and solid MgO from the Materials Project. Where the energy is below zero, the defect would form until it had moved the Fermi level.", "At a charge of 0 the defect can capture an electron from the conduction-band bottom, which frees 4.08 eV. Its luminescence isn't settled, since its levels aren't, so these numbers are only for information. The atoms then move, by 5.0 amu^½ Å in mass-weighted distance, and give 1.14 eV to phonons, so the emission peaks at 2.93 eV. Of that relaxation, 0.40 eV is the correction for the cell's size, mostly for the ions' polarisation beyond it. The motion and its forces are only those within the cell. By the forces that set off that motion, the phonons' mean energy is 45 meV, and so the Huang–Rhys factor is 25. That makes the band 0.53 eV wide at half its height in the cold, and 0.64 eV at 300 K. The two states' parabolas cross 1.9 eV up, which is the classical barrier to capture without light. Any error in HSE06's gap passes into these energies.", "At a charge of +1 at least one starting structure didn't settle, or rearranged the whole cell, and is left out.", "These further numbers aren't settled. A state at a charge of +1 isn't counted, since the whole cell rearranged. If it is counted, then by r²SCAN's own states, at +1 and −1, without the trapped one, (+1/−1) lies 0.88 eV above the valence-band top. A rearranged cell's energy may include the 0.52 eV that the perfect supercell gains too.", "The remaining notes are on the crystal's structure and ground state.", "The crystal lies 8 meV per atom above another structure of this formula, one from the Materials Project in space group R3."]}, "run_times": {"this_property": ["Our DFT code, r²SCAN single point (16 atoms, 49 k-points): 8 s on 4 vCPUs (AMD EPYC).", "Our DFT code, HSE06 single point with band energies (16 atoms, 25 k-points, bands at 4 k-points): 2.3 min on 16 vCPUs (Intel Xeon).", "Our DFT code, r²SCAN single point with band energies (16 atoms, 108 k-points, bands at 4 k-points): 12 s on 4 vCPUs (AMD EPYC).", "Our DFT code, r²SCAN DFPT Γ-point phonons, permittivity and Born charges with their ground state (16 atoms, 49 k-points, further k-points of its own for the field's response): 56 s on 16 vCPUs (AMD EPYC).", "pydefect, finite-size charge corrections, 14 runs: 2 to 3 s each on 4 vCPUs (AMD EPYC), summing to 37 s.", "Its runs, timed or not, include those on the perfect crystal, and any on an element, but not those behind its hull of competing phases."]}}